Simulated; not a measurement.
{"formula": "Ba10Bi4O3", "space_group": "I4/mmm", "property": "relaxed structure and formation energy", "method": {"name": "r²SCAN+rVV10", "program": "our DFT code", "known_error": "On compounds with a large volume per atom in our tests, it missed measured formation enthalpies by 0.06 eV per atom and volumes by 1.7% on average. Its competing phases and elements may have used one too. Put on one zero, their energies agreed within 0.13 meV per atom in nine of ten, but about one magnetic run in fifty ended in another state."}, "notes": ["The values with spin–orbit coupling rest on a further run, with no atom moved. All the others leave it out. In our tests on six compounds, our DFT code and VASP differed by 0.01 eV per atom on average in the coupling's effect on the formation energy.", "The hull is built from a list of measured and predicted phases of these elements, in the same method. Most of those were relaxed by a learned potential and then loosely by DFT, which in a few left the potential's cell as it was.", "Without spin–orbit coupling, which lowers free atoms of Tl, Pb, Bi and Po, the cohesive energy is too high.", "The states at the Fermi level are averaged over about 0.1 eV.", "A label such as Ba1 counts that element's sites, in the structure's order.", "The formation energy is relative to bcc Ba, rhombohedral Bi and O₂ molecules.", "Our list of phases has no other structure of this formula, so none was compared."], "structure": {"cell": {"a": 5.371, "c": 39.875}, "sites": [["Ba", "4c", 0, 0.5, 0], ["Ba", "4e", 0, 0, 0.0681], ["Ba", "4e", 0, 0, 0.2129], ["Ba", "8g", 0, 0.5, 0.137], ["Bi", "4e", 0, 0, 0.3016], ["Bi", "4e", 0, 0, 0.4321], ["O", "2a", 0, 0, 0], ["O", "4e", 0, 0, 0.1371]], "relaxed_in": "r²SCAN+rVV10", "before_relaxation": {"source": "a calculated one from the Alexandria database", "space_group": "I4/mmm", "cell": {"a": 5.469, "c": 40.613}, "sites": [["Ba", "4c", 0, 0.5, 0], ["Ba", "4e", 0, 0, 0.0686], ["Ba", "4e", 0, 0, 0.2134], ["Ba", "8g", 0, 0.5, 0.1377], ["Bi", "4e", 0, 0, 0.3015], ["Bi", "4e", 0, 0, 0.4321], ["O", "2a", 0, 0, 0], ["O", "4e", 0, 0, 0.1369]]}}, "values": {"formation_energy_eV_per_atom": -1.737, "energy_above_hull_meV_per_atom": 20, "cohesive_energy_eV_per_atom": 4.15, "band_gap_eV": 0.0, "states_at_fermi_level_per_eV_per_atom": 0.44, "unenhanced_sommerfeld_coefficient_mJ_per_K2_per_mol_of_atoms": 1.04, "density_g_per_cm3": 6.52, "volume_Å3_per_atom": 33.83, "magnetic_order": "none", "formation_energy_with_spin_orbit_eV_per_atom": -1.724, "band_gap_with_spin_orbit_eV": 0.0, "states_at_fermi_level_with_spin_orbit_per_eV_per_atom": 0.44, "dimensions_of_bonding": 3, "is_polar": false, "nearest_neighbours_Å": {"Ba–O": 2.69, "Ba–Bi": 3.54}, "neighbours": {"Ba1": "2 O at 2.69 Å (180° apart), 8 Ba (4 at 3.80 and 4 at 3.82 Å) and 4 Bi at 3.81 Å", "Ba2": "2 O at 2.72 and 2.75 Å (180° apart) and 4 Bi at 3.80 Å", "Ba3": "1 O at 3.02 Å and 5 Bi (1 at 3.54 and 4 at 3.84 Å)", "Ba4": "2 O at 2.69 Å (180° apart), 4 Bi (2 at 3.63 and 2 at 3.85 Å) and 6 Ba (4 at 3.80 and 2 at 3.84 Å)", "Bi1": "9 Ba (1 at 3.54, 4 at 3.63 and 4 at 3.84 Å)", "Bi2": "12 Ba (4 at 3.80, 4 at 3.81 and 4 at 3.85 Å) [cuboctahedron]", "O1": "6 Ba (4 at 2.69 and 2 at 2.72 Å) [OBa₆ octahedron]", "O2": "6 Ba (4 at 2.69, 1 at 2.75 and 1 at 3.02 Å) [OBa₆ octahedron, uneven bonds]"}, "lowest_mixture_of_other_formulas": [{"formula": "Ba4Bi2O", "space_group": "I4mm", "share_of_atoms": 0.824, "formation_energy_eV_per_atom": -1.729, "structure_is_from": "the Materials Project"}, {"formula": "BaO", "space_group": "Fm-3m", "share_of_atoms": 0.118, "formation_energy_eV_per_atom": -2.831, "structure_is_from": "the Materials Project"}, {"formula": "Ba", "share_of_atoms": 0.059}], "energy_above_that_mixture_meV_per_atom": 20}, "notes_on_the_results": {"notes": ["DFT reaches this structure both by itself and after a learned potential has taken the relaxation's first steps. No distortion of lower symmetry was looked for, except any that an order of spins or orbitals brings, so the crystal may be unstable against one.", "No moments survive from a start with parallel spins."]}, "run_times": {"relaxation_and_ground_state": ["The learned potential PET-MAD, first guess at the structure, which DFT may not use (17 atoms): 12 s on 4 vCPUs (AMD EPYC).", "Our DFT code, r²SCAN+rVV10 single point, 3 runs (17 atoms): from 17 s (81 k-points, light settings) to 22 s (25 k-points, spin-polarised) on 4 vCPUs (AMD EPYC), summing to 60 s.", "Our DFT code, r²SCAN+rVV10 single point, 2 runs (17 atoms): 12 s (81 k-points, spin-polarised, light settings) and 15 s (243 k-points) on 16 vCPUs (AMD EPYC).", "Our DFT code, r²SCAN+rVV10 relaxation, 2 runs (17 atoms): 6 s (25 k-points, 4 steps) and 19 s (81 k-points, 6 steps) on 16 vCPUs (AMD EPYC).", "Our DFT code, r²SCAN+rVV10 single point with band energies (17 atoms, 81 k-points, bands at 60 k-points): 15 s on 16 vCPUs (AMD EPYC).", "Our DFT code, r²SCAN+rVV10 single point with density of states (17 atoms, 49 k-points, 392-point k-mesh for the density of states): 15 s on 16 vCPUs (Intel Xeon).", "Our DFT code, r²SCAN+rVV10+SOC single point with density of states (17 atoms, 49 k-points, 392-point k-mesh for the density of states): 50 s on 16 vCPUs (Intel Xeon).", "Together these used 40 vCPU-minutes."]}}